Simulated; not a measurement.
{"formula": "Rh4Pb5", "space_group": "Fmmm", "property": "electric field gradients and quadrupole couplings", "method": {"name": "r²SCAN", "program": "dft", "known_error": "In our tests on 74 crystals, 83 quadrupole couplings of various elements lay typically 10% from the measured ones, and within 25% four times in five, though small ones can be far off."}, "notes": ["The gradients are for atoms at rest. Vzz is the tensor's principal value of largest size. A site's number counts its element's sites in the structure's order.", "Spin–orbit coupling is left out, which can move the gradients at and beside Pb. In our tests it moved some heavy elements' by next to nothing, and Bi's in Bi₂Se₃ by over half.", "We haven't compared a gradient at Pb1, Pb2, Pb3 and Pb4 with measurement, so the known error doesn't cover it."], "caution": "Some of these results are doubtful; see the notes after them.", "structure": {"cell": {"a": 5.775, "b": 9.895, "c": 26.708}, "sites": [["Rh", "8f", 0.25, 0.25, 0.25], ["Rh", "8i", 0, 0, 0.0844], ["Rh", "16j", 0.25, 0.25, 0.0814], ["Pb", "8h", 0, 0.1634, 0], ["Pb", "8i", 0, 0, 0.2855], ["Pb", "8i", 0, 0, 0.4117], ["Pb", "16m", 0, 0.1682, 0.1659]], "relaxed_in": "r²SCAN", "starting_structure": "a measured one from the Crystallography Open Database"}, "values": {"sites": {"Rh1": {"Vzz_1e21_V_per_m2": -2.87, "asymmetry": 0.76}, "Rh2": {"Vzz_1e21_V_per_m2": 5.73, "asymmetry": 0.42}, "Rh3": {"Vzz_1e21_V_per_m2": 4.83, "asymmetry": 0.54}, "Pb1": {"Vzz_1e21_V_per_m2": -50.8, "asymmetry": 0.06, "Vzz_axis": "along c"}, "Pb2": {"Vzz_1e21_V_per_m2": -11.7, "asymmetry": 0.84, "Vzz_axis": "along b"}, "Pb3": {"Vzz_1e21_V_per_m2": 66.7, "asymmetry": 0.07, "Vzz_axis": "along c"}, "Pb4": {"Vzz_1e21_V_per_m2": -48.0, "asymmetry": 0.3, "Vzz_axis": "at 25° to its shortest bond (to Rh)"}}}, "ground_state": {"method": "r²SCAN", "program": "dft", "energy_above_hull_meV_per_atom": 10, "magnetic_order": "none"}, "notes_on_the_results": {"notes": ["By Löwdin's projections, Pb1's p orbital along the axis of Vzz holds 0.97 electrons, and the two across it 0.74 each on average; Pb3's p orbital along the axis of Vzz holds 0.59 electrons, and the two across it 0.89 each on average; Pb4's p orbital along the axis of Vzz holds 0.95 electrons, and the two across it 0.73 each on average. These counts move charge from anions to cations, so they compare only between sites with like neighbours, and to about 0.03 electron. In our tests such counts followed large changes of a gradient, but not always those of about 10%.", "At Rh1, Rh2 and Rh3, a coarser mesh of k-points may change the gradient by up to a quarter, or by 0.04 × 10²¹ V/m² where it is small.", "Where the asymmetry is near 1, Vzz's sign and axis say little.", "The remaining notes are on the crystal's structure and ground state.", "Learned potentials relaxed some other structures of this formula and put them higher, and DFT didn't calculate them, so one may still be lower."]}, "run_times": {"this_property": ["r²SCAN single point with electric field gradients, 2 runs (18 atoms): 25 s (240 k-points) and 35 s (576 k-points) on 16 vCPUs (AMD EPYC).", "r²SCAN single point (18 atoms, 240 k-points): 38 s on 16 vCPUs (AMD EPYC).", "Together these used 26 vCPU-minutes."]}}